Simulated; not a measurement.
{"series": "Ions by the loss of C2H4 from MMe3(C2H4), in the gas", "what_changes": "the central atom, M", "about": "These values are gathered from the members' own records, and the series may have further members that aren't given here. A pair of members is compared in the methods that have both. The methods disagree on it if two put it in opposite orders, each by more than any stated margin, and it's otherwise too close to tell if one is within that margin. Signs are counted likewise. A percentage is null where the mean size is within the margin. Agreement between methods doesn't show that they're right.", "quantities": [{"quantity": "the threshold at 0 K of dissociative ionisation, in eV", "methods_and_checks": ["A threshold is the least energy that an electron has to bring for the parts at rest, with no barrier or resonance calculated, and a negative one means that the step gives out energy. Single points in PySCF, in a triple-zeta basis with diffuse functions (quadruple zeta for CCSD(T)), on ωB97X-D3(BJ) structures, with a shared spin–orbit shift and, unless the value is vertical, zero-point energy. A member may never have been made. Each ion has the lowest form that any start reached. Other isomers weren't searched for, and may lie lower. The check that follows covers only the members that are marked as within it. On 16 measured thresholds of dissociative ionisation (of halomethanes, three hydrides and three carbonyls), ωB97M-V is off by a mean of 0.25 eV (2.1%), which passes the limit of 3% that was set beforehand, as do its trends."], "members": [{"member": "e⁻ + AlMe3(C2H4) → AlMe3⁺ + C2H4 + 2 e⁻", "ωB97M-V": 9.2, "PBE0-D3(BJ)": 9.08, "r²SCAN-D4": 8.99, "B2GP-PLYP-D3(BJ)": 9.12, "CCSD(T)": 9.26}, {"member": "e⁻ + GaMe3(C2H4) → GaMe3⁺ + C2H4 + 2 e⁻", "ωB97M-V": 8.79, "PBE0-D3(BJ)": 8.67, "r²SCAN-D4": 8.6, "B2GP-PLYP-D3(BJ)": 8.75, "CCSD(T)": 8.88}, {"member": "e⁻ + InMe3(C2H4) → InMe3⁺ + C2H4 + 2 e⁻", "ωB97M-V": 8.34, "PBE0-D3(BJ)": 8.17, "r²SCAN-D4": 8.07, "B2GP-PLYP-D3(BJ)": 8.24, "CCSD(T)": 8.36}], "agreement": {"margin": 0.05, "all methods": {"on_each_member's_sign": {"agree": 3, "disagree": 0}, "on_each_pair's_order": {"agree": 3, "disagree": 0}}, "PBE0-D3(BJ) against ωB97M-V": {"on_each_member's_sign": {"agree": 3, "disagree": 0}, "on_each_pair's_order": {"agree": 3, "disagree": 0}, "mean_difference": -0.137, "mean_absolute_difference_as_percent_of_the_mean_size": 1.6, "mean_absolute_difference_in_changes_between_members_as_percent_of_their_mean_size": 5.8}, "r²SCAN-D4 against ωB97M-V": {"on_each_member's_sign": {"agree": 3, "disagree": 0}, "on_each_pair's_order": {"agree": 3, "disagree": 0}, "mean_difference": -0.223, "mean_absolute_difference_as_percent_of_the_mean_size": 2.5, "mean_absolute_difference_in_changes_between_members_as_percent_of_their_mean_size": 9.3}, "B2GP-PLYP-D3(BJ) against ωB97M-V": {"on_each_member's_sign": {"agree": 3, "disagree": 0}, "on_each_pair's_order": {"agree": 3, "disagree": 0}, "mean_difference": -0.0733, "mean_absolute_difference_as_percent_of_the_mean_size": 0.8, "mean_absolute_difference_in_changes_between_members_as_percent_of_their_mean_size": 7.0}, "CCSD(T) against ωB97M-V": {"on_each_member's_sign": {"agree": 3, "disagree": 0}, "on_each_pair's_order": {"agree": 3, "disagree": 0}, "mean_difference": 0.0567, "mean_absolute_difference_as_percent_of_the_mean_size": 0.6, "mean_absolute_difference_in_changes_between_members_as_percent_of_their_mean_size": 8.1}}}, {"quantity": "the threshold at 0 K of dissociative attachment, with the electron on what remains, in eV", "methods_and_checks": ["A threshold is the least energy that an electron has to bring for the parts at rest, with no barrier or resonance calculated, and a negative one means that the step gives out energy. Single points in PySCF, in a triple-zeta basis with diffuse functions (quadruple zeta for CCSD(T)), on ωB97X-D3(BJ) structures, with a shared spin–orbit shift and, unless the value is vertical, zero-point energy. A member may never have been made. Each ion has the lowest form that any start reached. Other isomers weren't searched for, and may lie lower. Thresholds of attachment aren't checked against measurements."], "members": [{"member": "e⁻ + AlMe3(C2H4) → AlMe3⁻ + C2H4", "ωB97M-V": 0.5, "PBE0-D3(BJ)": 0.33, "r²SCAN-D4": 0.28, "B2GP-PLYP-D3(BJ)": 0.4, "CCSD(T)": 0.31}, {"member": "e⁻ + GaMe3(C2H4) → GaMe3⁻ + C2H4", "ωB97M-V": 0.41, "PBE0-D3(BJ)": 0.35, "r²SCAN-D4": 0.29, "B2GP-PLYP-D3(BJ)": 0.41, "CCSD(T)": 0.33}, {"member": "e⁻ + InMe3(C2H4) → InMe3⁻ + C2H4", "ωB97M-V": 0.06, "PBE0-D3(BJ)": 0.03, "r²SCAN-D4": -0.05, "B2GP-PLYP-D3(BJ)": 0.09, "CCSD(T)": 0.0}], "agreement": {"margin": 0.05, "all methods": {"on_each_member's_sign": {"agree": 2, "disagree": 0, "too_close_to_tell": 1}, "on_each_pair's_order": {"agree": 2, "disagree": 0, "too_close_to_tell": 1}}, "PBE0-D3(BJ) against ωB97M-V": {"on_each_member's_sign": {"agree": 2, "disagree": 0, "too_close_to_tell": 1}, "on_each_pair's_order": {"agree": 2, "disagree": 0, "too_close_to_tell": 1}, "mean_difference": -0.0867, "mean_absolute_difference_as_percent_of_the_mean_size": 26.8, "mean_absolute_difference_in_changes_between_members_as_percent_of_their_mean_size": 31.8}, "r²SCAN-D4 against ωB97M-V": {"on_each_member's_sign": {"agree": 2, "disagree": 0, "too_close_to_tell": 1}, "on_each_pair's_order": {"agree": 2, "disagree": 0, "too_close_to_tell": 1}, "mean_difference": -0.15, "mean_absolute_difference_as_percent_of_the_mean_size": 46.4, "mean_absolute_difference_in_changes_between_members_as_percent_of_their_mean_size": 25.0}, "B2GP-PLYP-D3(BJ) against ωB97M-V": {"on_each_member's_sign": {"agree": 3, "disagree": 0}, "on_each_pair's_order": {"agree": 2, "disagree": 0, "too_close_to_tell": 1}, "mean_difference": -0.0233, "mean_absolute_difference_as_percent_of_the_mean_size": 13.4, "mean_absolute_difference_in_changes_between_members_as_percent_of_their_mean_size": 29.5}, "CCSD(T) against ωB97M-V": {"on_each_member's_sign": {"agree": 2, "disagree": 0, "too_close_to_tell": 1}, "on_each_pair's_order": {"agree": 2, "disagree": 0, "too_close_to_tell": 1}, "mean_difference": -0.11, "mean_absolute_difference_as_percent_of_the_mean_size": 34.0, "mean_absolute_difference_in_changes_between_members_as_percent_of_their_mean_size": 29.5}}}]}